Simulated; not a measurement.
{"formula": "ZrTi2O6", "space_group": "P1", "property": "dielectric response", "method": {"name": "r²SCAN perturbation theory, at 0 K", "program": "dft", "known_error": "In our tests against measurements, in r²SCAN, electronic permittivities over 5, in transition metals' compounds, were typically 16% too high (12 crystals), and static ones over 40 were from 6 to 130% too high, the largest worst (8, mostly measured at room temperature)."}, "notes": ["The indices and the reflectance, at normal incidence, hold well below the gap and above the vibrations, and the polarisability is by Clausius and Mossotti's relation. A single permittivity is a mean over directions, and the single index and the reflectance follow from the mean electronic permittivity. The principal indices are listed lowest first, and the birefringence is their spread.", "Tensors have x along a and y in the plane of a and b, and a Born tensor is that of the atom at its site's listed position, with a row for each direction of the field. An element's sites are numbered in the structure's order.", "The listed frequencies are harmonic, at Γ and transverse, with each degenerate set given once. Stability away from Γ wasn't calculated.", "The static permittivity is for a cell that keeps its shape, so it leaves out any part from a piezoelectric strain.", "The remaining notes are on the crystal's structure and ground state.", "In a wide-gap oxide of Ti, V, Nb, Ta, Mo or W, the gap in r²SCAN is typically 0 to 15% below the measured edge of absorption, by our tests."], "caution": "Some of these results are doubtful; see the notes after them.", "values": {"static_permittivity": 53.9, "electronic_permittivity": 5.91, "ionic_permittivity": 48.0, "refractive_index": 2.43, "principal_refractive_indices": [2.31, 2.472, 2.505], "birefringence": 0.195, "reflectance_below_the_gap": 0.174, "electronic_polarisability_Å3_per_formula_unit": 14.5, "static_permittivity_tensor": [[69.0, -0.6, -5.8], [-0.6, 26.2, 0.9], [-5.8, 0.9, 66.6]], "electronic_permittivity_tensor": [[6.27, 0, -0.02], [0, 5.34, 0.02], [-0.02, 0.02, 6.11]], "born_charges_e": [{"site": "Zr1", "mean": 5.96, "tensor": [[6.22, 0.18, 0.31], [0.21, 5.3, -0.1], [0.15, -0.09, 6.37]]}, {"site": "Zr2", "mean": 5.88, "tensor": [[6.07, -0.01, 0.44], [0.31, 5.49, -0.23], [-0.08, -0.05, 6.08]]}, {"site": "Zr3", "mean": 5.86, "tensor": [[6.05, 0.01, -0.51], [-0.27, 5.4, -0.12], [-0.01, -0.09, 6.14]]}, {"site": "Zr4", "mean": 5.94, "tensor": [[6.27, 0.15, 0.29], [0.22, 5.23, -0.19], [0.18, -0.09, 6.31]]}, {"site": "Ti1", "mean": 5.81, "tensor": [[6.42, -0.19, -0.41], [-0.53, 4.95, -0.31], [-0.07, -0.18, 6.06]]}, {"site": "Ti2", "mean": 6.09, "tensor": [[6.49, 0.18, -0.21], [0.13, 5.16, 0.17], [-0.55, 0.14, 6.62]]}, {"site": "Ti3", "mean": 5.79, "tensor": [[6.19, 0.04, -0.24], [0.33, 5.07, 0.18], [-0.43, 0.16, 6.1]]}, {"site": "Ti4", "mean": 5.81, "tensor": [[6.16, 0.04, -0.23], [0.34, 5.15, 0.25], [-0.37, 0.09, 6.13]]}, {"site": "Ti5", "mean": 5.64, "tensor": [[6.09, 0.02, -0.51], [-0.07, 5.11, -0.06], [0.16, 0.02, 5.7]]}, {"site": "Ti6", "mean": 6.05, "tensor": [[6.48, -0.17, 0.18], [-0.09, 5.15, 0.05], [0.48, 0.16, 6.5]]}, {"site": "Ti7", "mean": 6.03, "tensor": [[6.73, -0.02, 0.23], [-0.04, 5.06, 0.09], [0.18, -0.09, 6.3]]}, {"site": "Ti8", "mean": 5.86, "tensor": [[6.34, -0.21, 0.34], [-0.52, 5.18, 0.34], [-0.01, 0.18, 6.06]]}, {"site": "O1", "mean": -3.0, "tensor": [[-3.06, -1.04, 1.27], [-0.85, -2.55, -0.34], [1.22, -0.36, -3.39]]}, {"site": "O2", "mean": -2.94, "tensor": [[-3.19, 1.38, 1.23], [1.32, -2.79, -0.04], [1.12, 0.07, -2.85]]}, {"site": "O3", "mean": -2.98, "tensor": [[-3.2, 1.25, 1.49], [1.09, -2.52, -0.12], [1.53, -0.11, -3.21]]}, {"site": "O4", "mean": -2.91, "tensor": [[-3.0, -1.32, 1.21], [-1.25, -2.74, 0.16], [1.2, 0.04, -3.01]]}, {"site": "O5", "mean": -2.9, "tensor": [[-3.22, -1.37, 1.29], [-1.31, -2.71, 0.21], [1.12, 0, -2.77]]}, {"site": "O6", "mean": -2.98, "tensor": [[-3.2, 1.24, 1.4], [1.12, -2.56, -0.24], [1.36, -0.27, -3.19]]}, {"site": "O7", "mean": -2.87, "tensor": [[-3.27, -1.18, -1.45], [-1.0, -2.46, -0.37], [-1.29, -0.27, -2.9]]}, {"site": "O8", "mean": -2.94, "tensor": [[-3.33, 1.2, -1.51], [1.05, -2.42, 0.19], [-1.38, 0.17, -3.07]]}, {"site": "O9", "mean": -2.97, "tensor": [[-3.35, 1.34, -1.45], [1.15, -2.49, 0.1], [-1.41, 0.09, -3.08]]}, {"site": "O10", "mean": -2.94, "tensor": [[-3.08, 0.82, -1.19], [0.67, -2.43, -0.11], [-1.19, -0.17, -3.31]]}, {"site": "O11", "mean": -2.97, "tensor": [[-2.84, -1.17, -1.01], [-1.16, -2.88, 0.19], [-0.88, 0.4, -3.2]]}, {"site": "O12", "mean": -2.94, "tensor": [[-3.04, -1.0, -1.24], [-0.89, -2.5, 0.32], [-1.21, 0.34, -3.3]]}, {"site": "O13", "mean": -2.98, "tensor": [[-2.98, -0.96, -1.24], [-0.86, -2.56, 0.38], [-1.24, 0.4, -3.4]]}, {"site": "O14", "mean": -2.95, "tensor": [[-3.07, 1.12, -1.21], [0.94, -2.58, -0.29], [-1.14, -0.36, -3.21]]}, {"site": "O15", "mean": -2.94, "tensor": [[-3.07, 0.82, -1.19], [0.67, -2.43, -0.1], [-1.17, -0.16, -3.32]]}, {"site": "O16", "mean": -2.9, "tensor": [[-3.22, 1.38, -1.26], [1.34, -2.69, 0.17], [-1.12, -0.01, -2.8]]}, {"site": "O17", "mean": -2.96, "tensor": [[-3.16, -1.29, -1.38], [-1.16, -2.54, -0.27], [-1.36, -0.26, -3.17]]}, {"site": "O18", "mean": -2.9, "tensor": [[-3.35, -1.22, -1.39], [-1.05, -2.47, -0.31], [-1.24, -0.27, -2.87]]}, {"site": "O19", "mean": -2.92, "tensor": [[-3.3, -1.17, 1.51], [-0.99, -2.43, 0.25], [1.39, 0.18, -3.02]]}, {"site": "O20", "mean": -2.92, "tensor": [[-3.02, -1.34, 1.18], [-1.28, -2.78, 0.14], [1.18, 0.03, -2.97]]}, {"site": "O21", "mean": -2.95, "tensor": [[-3.24, 1.3, 1.49], [1.14, -2.51, -0.18], [1.47, -0.17, -3.09]]}, {"site": "O22", "mean": -2.93, "tensor": [[-3.12, 1.38, 1.24], [1.29, -2.83, -0.08], [1.09, 0.1, -2.84]]}, {"site": "O23", "mean": -3.02, "tensor": [[-3.34, -1.3, 1.47], [-1.12, -2.52, 0.05], [1.41, 0.06, -3.19]]}, {"site": "O24", "mean": -2.99, "tensor": [[-2.88, 1.14, 1.06], [1.13, -2.86, 0.22], [0.91, 0.36, -3.22]]}], "infrared_active_frequencies_cm-1": [65, 71, 86, 89, 100, 106, 124, 132, 136, 141, 148, 161, 171, 176, 178, 180, 183, 194, 196, 202, 207, 210, 212, 223, 228, 233, 236, 238, 244, 256, 260, 269, 272, 273, 283, 289, 296, 297, 305, 312, 316, 327, 334, 335, 345, 349, 350, 351, 353, 356, 360, 363, 365, 371, 375, 379, 387, 395, 398, 408, 409, 413, 418, 420, 421, 425, 430, 432, 449, 449, 458, 466, 468, 473, 477, 482, 485, 489, 503, 507, 514, 520, 523, 526, 529, 535, 542, 555, 568, 579, 583, 596, 612, 629, 636, 709, 714, 718, 748, 753, 772, 775, 787, 802, 805], "permittivity_that_each_adds": [3.14, 0.2, 0.2, 0.38, 1.8, 1.66, 1.61, 1.2, 2.61, 1.96, 1.25, 0.49, 0.27, 1.92, 0.94, 2.12, 0.5, 0.21, 0.45, 1.54, 0.87, 0.18, 0.18, 0.19, 0.96, 2.42, 0.57, 2.28, 0.67, 0.94, 0.8, 0.25, 0.19, 1.1, 0.89, 0.08, 0.06, 1.58, 0.03, 0.23, 0.46, 0.05, 0.55, 0.13, 0.05, 0.34, 0.25, 0.1, 0.02, 0.07, 0.01, 0.05, 0.27, 0.1, 0.21, 1.08, 0.02, 0.25, 0.36, 0.6, 0.08, 0.56, 0.03, 0.45, 0.09, 0.34, 0.39, 0.4, 0.07, 0.12, 0.03, 0.1, 0.16, 0.3, 0.1, 0.04, 0.18, 0.04, 0.06, 0.0, 0.01, 0.01, 0.03, 0.0, 0.27, 0.0, 0.15, 0.03, 0.0, 0.0, 0.0, 0.02, 0.0, 0.0, 0.0, 0.01, 0.03, 0.0, 0.0, 0.01, 0.0, 0.0, 0.0, 0.0, 0.0], "other_optical_frequencies_cm-1": [], "highest_polar_longitudinal_frequency_cm-1": 830}, "structure": {"cell": {"a": 4.721, "b": 5.544, "c": 15.002, "alpha": 89.94, "beta": 88.8, "gamma": 89.93}, "sites": [["Zr", "1a", 0, 0, 0], ["Zr", "1a", 0.0108, 0.9789, 0.3289], ["Zr", "1a", 0.4954, 0.1112, 0.5041], ["Zr", "1a", 0.9803, 0.595, 0.8342], ["Ti", "1a", 0.4764, 0.489, 0.664], ["Ti", "1a", 0.5022, 0.4764, 0.3324], ["Ti", "1a", 0.4988, 0.4731, 1.0024], ["Ti", "1a", 0.4814, 0.123, 0.8305], ["Ti", "1a", 0.5136, 0.1151, 0.1677], ["Ti", "1a", 0.9873, 0.6203, 0.5009], ["Ti", "1a", 1.0081, 0.6047, 0.1646], ["Ti", "1a", 0.9811, 0.9838, 0.6707], ["O", "1a", 0.186, 0.9127, 0.5623], ["O", "1a", 0.2023, 0.6887, 0.7183], ["O", "1a", 0.2315, 0.6754, 0.0566], ["O", "1a", 0.2268, 0.9047, 0.8852], ["O", "1a", 0.2505, 0.9011, 0.2165], ["O", "1a", 0.2469, 0.6807, 0.3939], ["O", "1a", 0.226, 0.1918, 0.7287], ["O", "1a", 0.2728, 0.4139, 0.2248], ["O", "1a", 0.2549, 0.421, 0.5584], ["O", "1a", 0.2598, 0.3918, 0.9027], ["O", "1a", 0.29, 0.1973, 0.3887], ["O", "1a", 0.309, 0.1849, 0.0624], ["O", "1a", 0.6663, 0.4175, 0.7723], ["O", "1a", 0.7154, 0.1908, 0.2729], ["O", "1a", 0.7207, 0.2028, 0.9309], ["O", "1a", 0.713, 0.1907, 0.6181], ["O", "1a", 0.7413, 0.4151, 0.4414], ["O", "1a", 0.7562, 0.4023, 0.1044], ["O", "1a", 0.7387, 0.686, 0.6071], ["O", "1a", 0.7535, 0.6922, 0.949], ["O", "1a", 0.7458, 0.9162, 0.7766], ["O", "1a", 0.7807, 0.9062, 0.117], ["O", "1a", 0.7817, 0.6683, 0.2739], ["O", "1a", 0.7845, 0.8968, 0.443]], "relaxed_in": "r²SCAN", "starting_structure": "a calculated one from the Materials Project"}, "ground_state": {"method": "r²SCAN", "program": "dft", "energy_above_hull_meV_per_atom": 32, "magnetic_order": "none"}, "notes_on_the_results": {"notes": ["The k-mesh may be coarse for the vibrations. It wasn't refined further, since a small error in their forces would change the static permittivity by under 4%.", "Of the 48.0 that the ions add to the mean permittivity, 3.14 comes from the vibration at 65 cm⁻¹ (kinetic energy 54% Zr, 32% O and 14% Ti). The polar vibrations' mean frequency, weighted by what each adds and taken over inverse squares, is 148 cm⁻¹.", "The lowest optical vibration's kinetic energy is 54% Zr, 32% O and 14% Ti, and the highest one's 80% O and 19% Ti."]}, "run_times": {"this_property": ["r²SCAN DFPT Γ-point phonons, permittivity and Born charges with their ground state (36 atoms, 24 k-points, further k-points of its own for the field's response): 8 s on one H100 GPU."]}}